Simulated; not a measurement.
{"formula": "Rb3AgNp2O9", "space_group": "P-3m1", "property": "refractive index and optical absorption", "method": {"name": "r²SCAN with spin–orbit coupling, by independent particles, with the shift that would give HSE06's gap without the coupling, and without excitons, local fields or phonons", "program": "dft", "known_error": "In our tests it missed 15 measured gaps of compounds of Tl, Pb or Bi by 0.4 eV on average, mostly too low, and eight refractive indices were 4% too high."}, "notes": ["Each transition is smeared by 0.1 eV, which limits how well an onset is placed.", "The remaining notes are on the crystal's structure and ground state.", "The ground state's two gaps alone don't show whether spin–orbit coupling has inverted the bands.", "Where empty 5f levels set the gap, that in r²SCAN can be far narrower than a hybrid functional's, and we haven't tested it against measurement.", "With spin–orbit coupling a gap in r²SCAN is usually too narrow, unless the bands are inverted, so it needn't be nearer the real one than the gap without."], "caution": "Some of these results are doubtful; see the notes after them.", "structure": {"cell": {"a": 6.1, "c": 7.552}, "sites": [["Rb", "1a", 0, 0, 0], ["Rb", "2d", "1/3", "2/3", 0.3511], ["Ag", "1b", 0, 0, 0.5], ["Np", "2d", "1/3", "2/3", 0.84], ["O", "3e", 0.5, 0, 0], ["O", "6i", 0.183, 0.817, 0.6941]], "relaxed_in": "r²SCAN", "starting_structure": "a calculated one from the Alexandria database"}, "values": {"refractive_index_at_long_wavelengths": 2.26, "electronic_permittivity": 5.12, "refractive_index_at_589_nm": 2.58, "refractive_index_at_589_nm_by_polarisation": {"across c": 2.51, "along c": 2.73}, "birefringence_at_long_wavelengths": 0.047, "birefringence_at_589_nm": 0.226, "abbe_number": null, "onset_of_direct_absorption_at_1_per_μm_eV": 1.97, "onset_above_band_gap_eV": 0.13, "onset_of_direct_absorption_at_10_per_μm_eV": 2.85, "direct_absorption_at_589_nm_per_μm": 5.5, "efficiency_of_an_ideal_solar_cell_0.5_μm_thick_by_direct_absorption_percent": 20.4}, "ground_state": {"method": "r²SCAN", "program": "dft", "energy_above_hull_meV_per_atom": 77, "magnetic_order": "none"}, "notes_on_the_results": {"notes": ["Every transition is moved up by 1.62 eV, which without the coupling would make the least direct gap 2.17 eV, as in HSE06. The coupling narrows r²SCAN's least direct gap by 0.33 eV, to 0.21 eV, which the shift makes 1.84 eV. It narrows r²SCAN's band gap by 0.33 eV, and the same change turns the 2.17 eV in HSE06 into 1.84 eV.", "The absorption at 589 nm is rough: near that height above the edge, a sum on this k-mesh without the coupling is up to 130% off the converged absorption. The absorption that is given below without the coupling is the converged one.", "The polarisations' onsets lie close together: their spread, from where one reaches 1 per μm to where all do, is 0.01 eV.", "Up to 9 eV, the mean ε₂, smoothed by 0.1 eV, has peaks of 1.2 at 2.2 eV, 6.3 at 4.3 eV, 6.0 at 5.4 eV and 3.4 at 7.7 eV.", "Light of 589 nm lies above the direct gap, so the index there is the real part of a complex one, which we haven't tested and which can change fast with the wavelength. The mean index rises by 0.0355 from 656 to 486 nm, for an Abbe number of 44.5, which doesn't count, since the crystal absorbs at or near those wavelengths.", "Sunlight (AM1.5G) offers 18.6 mA/cm² above the band gap of 1.84 eV, of which a film 500 nm thick on a mirror, with no reflection at its front, absorbs 14.4. With only the radiative loss of a perfect absorber with that gap, a film's efficiency would be 20.4%. That is as uncertain as the absorption near the edge.", "Without the coupling, by the same functional and shift, absorption would reach 1 per μm at 2.72 eV, which is 0.55 eV above its band gap of 2.17 eV; the spread between polarisations would be 0.19 eV; the index at 589 nm would be 2.40; a film's efficiency would be 8.8%.", "With an empty 5f shell, the real absorption can begin far under HSE06's gap. UO₃'s begins about 1 eV under it (Wei et al., Chem. Sci. 16, 6744, 2025), and uranyl salts absorb from 2.5 eV (Skrodzki et al., Sci. Rep. 8, 11629, 2018), though our HSE06 gives UO₂F₂ a gap of 5.0 eV. The shift exceeds the unshifted direct gap with the coupling, so the strength of the absorption near the edge is uncertain. r²SCAN misplaces the f levels of Np, so the transitions from or to them are unreliable.", "HSE06's own gap with the coupling is 1.69 eV, where this spectrum takes 1.84."]}, "run_times": {"this_property": ["r²SCAN single point (15 atoms, 36 k-points): 14 s on 4 vCPUs (Intel Xeon).", "HSE06 single point with band energies (15 atoms, 100 k-points, bands at 5 k-points): 3.7 min on 16 vCPUs (Intel Xeon).", "r²SCAN+SOC single point with band energies (15 atoms, 100 k-points, with a search for the band edges over many further k-points): 99 s on 16 vCPUs (Intel Xeon).", "r²SCAN+SOC ground state and band symmetries (15 atoms, 4×4×4 k-mesh): 54 s on 16 vCPUs (Intel Xeon).", "r²SCAN+SOC single point with independent-particle optics (15 atoms, 144 k-points, 3,888-point k-mesh for the optics, 148 empty bands): 28 min on 32 vCPUs (Intel Xeon).", "r²SCAN single point with independent-particle optics (15 atoms, 144 k-points, 3,888-point k-mesh for the optics, 74 empty bands): 4.2 min on 16 vCPUs (Intel Xeon).", "r²SCAN single point with independent-particle optics (15 atoms, 144 k-points, 74 empty bands, k·p interpolation between the k-points): 19 min on 4 vCPUs (Intel Xeon).", "Together these used 19 vCPU-hours."]}}